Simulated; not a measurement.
{"formula": "Fe5GeB2", "space_group": "I4/mcm", "property": "electric field gradients and quadrupole couplings", "method": {"name": "r²SCAN", "program": "dft", "known_error": "In our tests on 74 crystals, none a known magnet or with a U, 83 quadrupole couplings lay typically 10% from the measured ones, but small ones can be far off, and in four salts with nearly degenerate d orbitals Fe's Mössbauer splittings were mostly 1.6 to 3 times too large."}, "notes": ["The gradients are for atoms at rest. Vzz is the tensor's principal value of largest size. A coupling is the size of eQVzz/h, for the isotope's tabulated quadrupole moment Q (Stone, IAEA, INDC(NDS)-0833, 2021). A site's number counts its element's sites in the structure's order.", "The gradients are those of the magnetic state, whose order, uneven filling of the orbitals or slight distortion can give a site a gradient or an asymmetry that the structure's symmetry forbids. Where it makes a site's atoms differ, the largest is given. An NQR line leaves out the hyperfine field of that order, which would split it.", "The remaining notes are on the crystal's structure and ground state.", "r²SCAN puts the magnetic metals Cr, Fe and Co too low in energy beside many of their compounds, so one that has been made can seem unstable, most of all where that element is among its competing phases.", "r²SCAN can give a metal moments that are too large, or that the real one lacks, and can choose the wrong order."], "caution": "Some of these results are doubtful; see the notes after them.", "structure": {"cell": {"a": 5.594, "c": 10.495}, "sites": [["Fe", "4c", 0, 0, 0], ["Fe", "16l", 0.1664, 0.6664, 0.1343], ["Ge", "4a", 0, 0, 0.25], ["B", "8h", 0.3821, 0.8821, 0]], "relaxed_in": "r²SCAN", "starting_structure": "a calculated one from the Alexandria database"}, "values": {"sites": {"Fe1": {"Vzz_1e21_V_per_m2": 2.05, "asymmetry": 0.0}, "Fe2": {"Vzz_1e21_V_per_m2": 1.93, "asymmetry": 0.77}, "Ge": {"Vzz_1e21_V_per_m2": 3.11, "asymmetry": 0.0, "isotope": "73Ge", "quadrupole_coupling_size_MHz": 14.8, "highest_NQR_line_MHz": 2.46}, "B": {"Vzz_1e21_V_per_m2": 0.23, "asymmetry": 0.56, "Vzz_axis": "at right angles to c (towards a neighbouring B)", "isotope": "11B", "quadrupole_coupling_size_MHz": 0.23, "highest_NQR_line_MHz": 0.121}}}, "ground_state": {"method": "r²SCAN", "program": "dft", "energy_above_hull_meV_per_atom": 37, "magnetic_order": "ferromagnetic"}, "notes_on_the_results": {"notes": ["By Löwdin's projections, B's p orbital along the axis of Vzz holds 0.91 electrons, and the two across it 1.01 each on average. These counts move charge from anions to cations, so they compare only between sites with like neighbours, and to about 0.03 electron. In our tests an imbalance of under 0.2 electron followed the gradient poorly.", "At Fe1, Fe2 and Ge, a coarser mesh of k-points may change the gradient by up to a quarter, or by 0.04 × 10²¹ V/m² where it is small."]}, "run_times": {"this_property": ["r²SCAN single point with electric field gradients, 2 runs (16 atoms, spin-polarised): 40 s (600 k-points) and 48 s (1,152 k-points) on 16 vCPUs (AMD EPYC).", "r²SCAN single point (16 atoms, 600 k-points, spin-polarised): 43 s on 16 vCPUs (AMD EPYC).", "Together these used 35 vCPU-minutes."]}}